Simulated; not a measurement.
{"material": "amorphous Si₅₉Mg₄₁ oxide", "family": "silicate glasses and oxynitrides", "design": {"base": "Si", "second": "Mg", "second_percent": 41, "third": null, "third_percent": 0, "fourth": null, "fourth_percent": 0, "nitrogen": 0}, "nominal_atomic_percent": {"Mg": 15.83, "O": 61.39, "Si": 22.78}, "method": "One cell of this glass, which learned potentials quenched from the melt and DFT then relaxed. One cell's values scatter about the glass's. Springs kept the hot anions from pairing. So fast a quench leaves more disorder than a real glass has, and the composition may really crystallise or unmix. VASP then calculated the cells in r²SCAN+rVV10 at one k-point, without spin. A learned potential proposes how the ions follow a strain or a field, and directions in which it slides are pinned. That can leave one cell's modulus a fifth too high. The moduli are Voigt's averages, an upper bound. Neighbours are counted within 1.32 times the cation's usual distance to its three nearest anions, and their means are over the cations. The mean bond length averages each kind of bond's median. The formation energy is from the elements' crystals and molecules, with no correction. The electrons' responses are plain r²SCAN's. The spectrum is of independent electrons on a finer mesh, with the empty bands raised by HSE06's shift. Tauc's line is fitted where α is 30,000 to 200,000 per cm, and no gap is given where it ends well below the cells' lowest transitions. The index is at 633 nm, from ε∞ in a finite field, with that spectrum's dispersion.", "check_against_measurements": {"summary": "Against measurements on dense films and bulk glasses of oxides and oxynitrides, this method's mean error, and its root-mean-square error in a change, were: density 1% low and 5% (45 cases); Young's modulus 18% low and 21% (29 cases); index 1% high and 3% (34 cases); dielectric constant κ 3% low and 37% (76 cases); Tauc gap 13% low and 23% (31 cases, and 1 with no value). Over amorphous materials of all sorts, they were 1% high and 2% for 50 bond lengths, and 1% high and 13% for 53 coordination numbers. No formation energy or thermal conductivity was compared.", "properties": {"density": {"bar": "met", "least_change_taken_as_resolved": "12%"}, "Young's modulus": {"bar": "missed, with an error in a change of 21% (23% among films), against a bar of 11% and 64% for predicting no change", "least_change_taken_as_resolved": "26%"}, "refractive index": {"bar": "missed, with an error in a change of 4.1% among films, against a bar of 3.5% and 19% for predicting no change", "least_change_taken_as_resolved": "7%"}, "dielectric constant κ": {"bar": "missed, with an error in a change of 37% (45% among films), against a bar of 15% and 90% for predicting no change", "least_change_taken_as_resolved": "45%"}, "Tauc gap": {"bar": "missed, with an error in a change of 23%, against a bar of 9% and 39% for predicting no change", "least_change_taken_as_resolved": "26%"}, "mean bond length": {"bar": "missed, with an error in a change of 2.7% among films, against a bar of 2% and 22% for predicting no change", "least_change_taken_as_resolved": "4%"}, "mean coordination number": {"bar": "missed, with an error in a change of 13% (15% among films), against a bar of 10% and 69% for predicting no change", "least_change_taken_as_resolved": "17%"}}}, "atoms_in_the_cell": {"Mg": 16, "O": 62, "Si": 23}, "density_g_per_cm3": 2.527, "youngs_modulus_gpa": 83.689, "mean_coordination": 4.231, "mean_bond_length_angstrom": 1.8, "formation_energy_ev_per_atom": -2.985, "static_dielectric_constant": 6.48, "refractive_index": 1.538, "tauc_gap_ev": 6.149, "bulk_modulus_gpa": 61.184, "shear_modulus_gpa": 32.896, "electronic_dielectric_constant": 2.334, "hse06_gap_between_levels_at_gamma_ev": 5.369, "failures": [], "structure_from_the_learned_potential": {"cubic_cell_side_angstrom": 11.036, "positions_angstrom": {"Mg": [[0.119, 9.093, 6.545], [1.735, 9.709, 9.049], [5.781, 2.56, 8.671], [3.326, 0.696, 10.383], [7.031, 2.276, 3.937], [7.434, 0.684, 7.043], [7.586, 6.857, 0.407], [7.363, 9.899, 9.675], [7.634, 3.667, 1.149], [0.451, 0.79, 6.255], [3.007, 4.399, 3.662], [3.494, 2.557, 1.546], [4.189, 5.552, 7.249], [7.069, 9.987, 1.882], [7.078, 5.364, 3.835], [2.019, 7.309, 5.025]], "O": [[9.824, 4.15, 8.122], [5.794, 9.183, 2.954], [6.868, 1.884, 2.029], [0.324, 10.679, 7.958], [3.846, 4.678, 5.361], [5.289, 6.537, 8.442], [1.291, 3.173, 8.692], [8.31, 8.463, 1.33], [5.918, 9.193, 8.38], [0.072, 4.93, 10.213], [8.614, 10.72, 8.384], [7.399, 7.41, 7.141], [6.095, 7.248, 4.772], [10.029, 3.378, 1.041], [7.34, 7.83, 9.795], [3.466, 11.032, 4.221], [8.802, 10.213, 3.088], [5.225, 3.861, 7.297], [0.021, 7.402, 5.503], [10.284, 0.546, 10.236], [3.707, 8.413, 4.462], [10.169, 10.536, 5.436], [2.015, 1.625, 5.749], [10.673, 2.678, 3.524], [6.619, 5.543, 1.835], [2.685, 7.162, 9.459], [7.824, 0.777, 5.036], [6.886, 10.958, 0.214], [8.476, 6.717, 4.79], [10.629, 9.812, 1.22], [8.573, 5.223, 0.158], [7.66, 2.551, 7.602], [1.849, 6.071, 3.369], [4.217, 4.335, 2.009], [4.387, 10.004, 6.439], [9.387, 3.339, 5.683], [3.572, 10.342, 8.953], [10.807, 5.92, 1.48], [6.303, 3.892, 4.796], [4.621, 1.146, 0.766], [7.884, 9.252, 5.365], [4.723, 6.263, 0.154], [4.662, 2.04, 5.329], [1.639, 10.642, 10.777], [1.335, 3.93, 2.014], [4.558, 6.78, 2.76], [2.804, 6.908, 6.804], [3.231, 4.68, 9.631], [0.942, 5.626, 7.907], [0.45, 1.239, 1.521], [10.181, 7.903, 3.144], [5.795, 0.601, 8.038], [3.824, 2.161, 9.037], [2.335, 2.491, 11.025], [0.831, 8.237, 8.161], [1.814, 9.473, 5.687], [10.097, 1.665, 7.565], [8.337, 3.866, 3.285], [10.39, 5.26, 4.117], [6.591, 2.62, 10.632], [2.261, 6.073, 0.735], [2.947, 2.439, 3.396]], "Si": [[9.686, 3.797, 4.168], [8.735, 10.513, 4.725], [4.999, 5.677, 1.661], [7.437, 7.733, 5.589], [10.099, 4.911, 0.408], [3.253, 6.056, 10.489], [2.683, 3.116, 9.59], [1.303, 5.602, 1.933], [5.014, 3.598, 5.735], [0.181, 2.747, 1.99], [6.213, 1.388, 0.595], [9.135, 2.987, 7.254], [3.299, 9.818, 5.26], [0.264, 0.052, 0.413], [6.418, 7.603, 8.473], [10.097, 6.833, 4.385], [5.071, 8.004, 3.668], [4.819, 10.359, 7.957], [9.571, 9.029, 2.155], [1.802, 6.985, 8.056], [0.267, 4.426, 8.698], [10.065, 0.354, 8.625], [3.197, 1.543, 4.703]]}}, "structure_relaxed_by_dft": {"cubic_cell_side_angstrom": 11.002, "positions_angstrom": {"Mg": [[0.097, 9.039, 6.542], [1.726, 9.649, 9.008], [5.771, 2.558, 8.637], [3.308, 0.659, 10.344], [6.984, 2.284, 3.944], [7.415, 0.684, 7.028], [7.562, 6.813, 0.426], [7.393, 9.834, 9.686], [7.638, 3.601, 1.139], [0.66, 0.615, 6.224], [3.005, 4.354, 3.61], [3.517, 2.545, 1.512], [4.2, 5.572, 7.22], [6.992, 9.948, 1.938], [7.103, 5.384, 3.797], [2.068, 7.055, 4.984]], "O": [[9.805, 4.156, 8.031], [5.674, 9.204, 3.007], [6.836, 1.859, 2.041], [0.311, 10.624, 7.98], [3.839, 4.717, 5.308], [5.279, 6.511, 8.458], [1.273, 3.129, 8.679], [8.22, 8.42, 1.375], [5.93, 9.157, 8.397], [0.052, 4.948, 10.134], [8.581, 10.686, 8.366], [7.386, 7.371, 7.127], [6.019, 7.274, 4.802], [10.009, 3.322, 0.971], [7.368, 7.784, 9.779], [3.471, 0.012, 4.246], [8.762, 10.188, 3.089], [5.193, 3.874, 7.271], [0.101, 7.392, 5.445], [10.236, 0.602, 10.206], [3.556, 8.398, 4.497], [10.147, 10.473, 5.43], [2.063, 1.747, 5.746], [10.643, 2.677, 3.483], [6.594, 5.613, 1.858], [2.68, 7.141, 9.42], [7.809, 0.803, 5.028], [6.883, 10.889, 0.241], [8.448, 6.755, 4.761], [10.541, 9.765, 1.165], [8.508, 5.159, 0.133], [7.631, 2.553, 7.575], [1.826, 5.989, 3.341], [4.223, 4.331, 1.98], [4.444, 9.911, 6.416], [9.303, 3.33, 5.619], [3.562, 10.284, 8.914], [10.728, 5.865, 1.466], [6.322, 3.953, 4.788], [4.611, 1.109, 0.748], [7.825, 9.264, 5.377], [4.694, 6.3, 0.179], [4.709, 2.083, 5.25], [1.618, 10.576, 10.73], [1.336, 3.893, 1.958], [4.477, 6.776, 2.798], [2.823, 6.937, 6.784], [3.218, 4.648, 9.645], [1.017, 5.555, 7.83], [0.447, 1.186, 1.537], [10.169, 7.889, 3.114], [5.777, 0.602, 8.011], [3.819, 2.144, 9.004], [2.318, 2.437, 10.993], [0.786, 8.169, 8.143], [1.781, 9.781, 5.885], [10.066, 1.654, 7.508], [8.312, 3.868, 3.208], [10.346, 5.256, 4.109], [6.588, 2.583, 10.596], [2.223, 6.072, 0.721], [2.962, 2.418, 3.344]], "Si": [[9.647, 3.787, 4.119], [8.713, 10.498, 4.725], [4.973, 5.707, 1.682], [7.39, 7.74, 5.583], [10.043, 4.868, 0.364], [3.241, 6.045, 10.465], [2.669, 3.086, 9.565], [1.268, 5.556, 1.898], [5.02, 3.641, 5.699], [0.186, 2.71, 1.949], [6.204, 1.354, 0.597], [9.107, 2.972, 7.192], [3.261, 9.83, 5.315], [0.244, 0.042, 0.392], [6.425, 7.565, 8.474], [10.08, 6.834, 4.361], [4.962, 8.01, 3.715], [4.831, 10.305, 7.941], [9.509, 9.003, 2.143], [1.799, 6.955, 8.026], [0.275, 4.398, 8.636], [10.027, 0.38, 8.592], [3.222, 1.572, 4.681]]}}, "run_times": ["melt and quench on the learned potential PET-MAD-S 1.6, 6 runs (101 atoms): 4,513 to 4,778 s each on 4 vCPUs (AMD EPYC).", "r²SCAN+rVV10 relaxation in VASP, 6 runs (101 atoms): 191 to 428 s each on 16 vCPUs (AMD EPYC, Intel Xeon).", "r²SCAN response to a field in VASP, 4 runs (101 atoms): 885 to 1,220 s each on 16 vCPUs (AMD EPYC).", "r²SCAN+rVV10 force constants in VASP, 4 runs (101 atoms): 427 to 846 s each on 16 vCPUs (AMD EPYC, Intel Xeon).", "r²SCAN+rVV10 elastic constants in VASP, 6 runs (101 atoms): 568 to 738 s each on 16 vCPUs (AMD EPYC, Intel Xeon).", "HSE06 levels in VASP, 4 runs (101 atoms): 90 to 158 s each on 16 vCPUs (AMD EPYC, Intel Xeon).", "r²SCAN optical spectrum in VASP, 4 runs (101 atoms): 460 to 612 s each on 16 vCPUs (AMD EPYC, Intel Xeon).", "r²SCAN response to a field in VASP (again, by damped steps, as the Born charges had missed their sum rule) (101 atoms): 1,626 s on 16 vCPUs (AMD EPYC)."]}